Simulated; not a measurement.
{"formula": "Mn6CoRh", "space_group": "P4/mmm", "property": "magnetocrystalline anisotropy and orbital moments", "method": {"name": "r²SCAN with spin–orbit coupling, in the projected form, by second variation, summed by tetrahedra, without the spins' canting", "program": "dft", "known_error": "On 20 ferromagnetic metals in our tests, given their measured structures and orders, it had the measured easy direction for 16 and the anisotropy constant within a factor of two for 10, but another order can reverse its sign. r²SCAN has no unique form for spins that can tilt. On 60 random magnets with small cells, in the DFT code but with smearing, older PAW data and coarser k-meshes, the spin–orbit part in its multicollinear form, which we trust less, differed from the projected form's by a median of 21%, and had the other sign for 6."}, "notes": ["The anisotropy field is 2K/M, the magnetic hardness is √(K/μ₀M²), and the bound on the energy product is for a coercivity as large as that field.", "The anisotropy is for 0 K, and includes the dipolar energy. We haven't tested the orbital moments against measurements.", "The remaining notes are on the crystal's structure and ground state.", "r²SCAN puts the magnetic metals Cr, Fe and Co too low in energy beside many of their compounds, so one that has been made can seem unstable, most of all where that element is among its competing phases.", "r²SCAN can give a metal moments that are too large, or that the real one lacks, and can choose the wrong order.", "r²SCAN's large moments on Mn made several metals' volumes over 5% too large in our tests."], "values": {"anisotropy_constant_MJ_per_m3": 1.27, "anisotropy_energy_meV_per_magnetic_atom": 0.12, "easy_axis": "c", "direction_is_clear_of_the_k_point_error": true, "anisotropy_field_T": 3.7, "magnetic_hardness_parameter": 1.45, "bound_on_the_energy_product_kJ_per_m3": 152, "spin_magnetisation_T": 0.87, "orbital_moments_μB": {"spins along c": {"Mn1": 0.008, "Mn2": 0.015, "Mn3": 0.012, "Co": 0.052, "Rh": 0.021}, "spins along a": {"Mn1": 0.006, "Mn2": 0.012, "Mn3": 0.013, "Co": 0.053, "Rh": 0.019}}}, "structure": {"cell": {"a": 3.895, "c": 7.061}, "sites": [["Mn", "1a", 0, 0, 0], ["Mn", "1b", 0, 0, 0.5], ["Mn", "4i", 0, 0.5, 0.2402], ["Co", "1c", 0.5, 0.5, 0], ["Rh", "1d", 0.5, 0.5, 0.5]], "relaxed_in": "r²SCAN", "starting_structure": "a calculated one from the Alexandria database"}, "ground_state": {"method": "r²SCAN", "program": "dft", "energy_above_hull_meV_per_atom": 50, "magnetic_order": "ferrimagnetic"}, "notes_on_the_results": {"notes": ["In the calculated order, spins are opposed in all of the Mn1–Mn3 pairs at 2.58 Å and in all of the Mn2–Mn3 pairs at 2.68 Å. An element's sites are numbered as they come in the structure. The real crystal's pattern can be another.", "Spin–orbit coupling is added to the collinear state by second variation. In r²SCAN the spin moments within atomic spheres are Mn1 −3.72, Mn2 −3.88, Mn3 3.50, Co 1.47, Rh 0.31 μB. The magnetic atoms are taken to be those of Mn1, Mn2, Mn3 and Co.", "The easy axis is c. Spins at right angles to it, along a, cost 0.121 meV per magnetic atom more, so K = 1.27 MJ/m³, to within about 0.03 from the k-points and how they are summed.", "In meV per magnetic atom, the energy along a less that along c is made of +0.167 from spin–orbit coupling in second variation with smearing, +0.005 from removing the smearing and −0.051 from the dipolar fields between the atoms (without a sample's shape). Half the change in each element's spin–orbit energy is Mn +0.040, Co +0.023, Rh +0.101. That splits what two elements cause together equally between them, and would add up to the first part if second order were exact.", "Orbital moments are means over a site's atoms, projected on orthogonalised (Löwdin) atomic orbitals, in second variation, and positive where parallel to the atom's spin.", "The dipolar part is summed over the spin density of the run without spin–orbit coupling. It leaves out each atom's field on itself, taking an atom to be all the points that lie nearest to it.", "In its projected form, r²SCAN sees the spin density only along the direction that is being tested, so a tilt of the spins away from that direction has no exchange field. Symmetry lets the spins cant when they lie along some of these directions. The projected form leaves out the energy of that canting, which can exceed the whole anisotropy, and reverse its sign.", "The finest k-mesh has 3,456 points. The directions' energies are summed on it by tetrahedra, which have no smearing but converge more slowly with the k-mesh. The density, the spin and orbital moments and the elements' shares have a Gaussian smearing of 0.1 eV. The PAW data and the cutoff, of 561 eV, are the defaults of the DFT code."]}, "run_times": {"this_property": ["r²SCAN single point (8 atoms, 432 k-points, spin-polarised): 31 s on 4 vCPUs (Intel Xeon).", "NumPy and SciPy, dipolar sum over the spin density: 5 s on 4 vCPUs (Intel Xeon).", "r²SCAN single point with force-theorem magnetic anisotropy, continued from the converged state (8 atoms, 432 k-points, 3,456-point k-mesh for the non-self-consistent bands, spin-polarised): 4.6 min on 4 vCPUs (Intel Xeon).", "Together these used 21 vCPU-minutes."]}}